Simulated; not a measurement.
{"formula": "Mg3Cu2Ga9", "space_group": "Immm", "property": "optical response and colour of a metal", "method": {"name": "r²SCAN", "program": "dft", "known_error": "In our tests on 21 metals, its reflectance near 633 nm missed the measured one by 4 percentage points in the median, but by 19 to 28 in copper, TiN and AuAl₂, and in an earlier test by 38 in VN."}, "notes": ["The spectrum is that of independent particles, without local fields or spin–orbit coupling. The free electrons' damping isn't calculated, but taken as 0.1 eV. The transitions between bands are smeared by 0.1 eV, and their lifetimes, which would smooth peaks and dips, are left out.", "A reflectance is a flat surface's at normal incidence, and the colour is that of its mirror reflection in daylight. They and ε are means over polarisations. The film is free-standing and has that mean ε, and the sunlight is AM1.5G. The sphere is far smaller than the wavelength, and a value for a range is a mean over photon energy.", "The lowest plasmon is taken as the first energy at which ε₁ rises through zero with an ε₂ under 2, or under 5 if that zero is sharp. The strongest peak of energy loss can lie far higher. Over 8 eV ε₁ often grazes zero, so the plasmon can be many eV wide, and another zero could have counted. Its energy hasn't been tested against measurement."], "structure": {"cell": {"a": 4.056, "b": 9.829, "c": 11.807}, "sites": [["Mg", "2a", 0, 0, 0], ["Mg", "4i", 0, 0, 0.3087], ["Cu", "4h", 0, 0.1869, 0.5], ["Ga", "2d", 0.5, 0, 0.5], ["Ga", "8l", 0, 0.2888, 0.1372], ["Ga", "8l", 0, 0.3719, 0.3479]], "relaxed_in": "r²SCAN", "starting_structure": "a calculated one from the Alexandria database"}, "values": {"unscreened_plasma_energy_of_free_electrons_eV": 6.06, "least_unscreened_plasma_energy_over_polarisations_eV": 5.26, "polarisation_of_plasmon_and_onset": "along a", "lowest_plasmon_eV": 14.18, "interband_onset_eV": null, "reflectance_percent": {"450 nm": 75, "550 nm": 71, "633 nm": 69, "650 nm": 69}, "permittivity_at_633_nm": {"ε1": -15, "ε2": 36}, "interband_ε2": {"0.5 eV": 63, "0.75 eV": 67, "1 eV": 67, "1.25 eV": 49, "1.5 eV": 47, "2 eV": 35, "3 eV": 18, "5 eV": 4.3}, "plasmonic_quality_−ε1/ε2_at_633_nm": 0.43, "colour_CIELAB": {"L*": 87, "a*": 0, "b*": -3, "C*": 3}, "sunlight_absorbed_by_an_opaque_piece_percent": 27, "daylight_through_a_10_nm_film_percent": 11, "width_of_hyperbolic_range_eV": 0.0, "absorption_of_a_small_sphere_in_water_um2_per_um3": {"400 to 700 nm": 7.2, "700 to 1350 nm": 3.0}, "mean_interband_ε2_from_800_to_2500_nm": 59}, "ground_state": {"method": "r²SCAN", "program": "dft", "energy_above_hull_meV_per_atom": 48, "magnetic_order": "none"}, "notes_on_the_results": {"notes": ["The free electrons' plasma energy is 6.06 eV (6.8 along a, 6.0 along b and 5.3 along c). The plasmon is given for light polarised along a, where the crystal conducts best. That polarisation's ε₁ first rises through zero at 1.75 eV, but with an ε₂ of 27 that is too damped to count as a plasmon. The lowest zero that is sharp, or has little loss, is the plasmon at 14.18 eV.", "For light polarised along a, the ε₂ of the transitions between bands is already over 1 at 0.3 eV, the lowest energy that is looked at, so no onset is given. A clear window, in which it stays under 1 just above the plasmon, is looked for only where the plasmon lies under 5 eV.", "At 633 nm, by axis, ε is 5.2 + 28i along a, −29 + 41i along b and −22 + 38i along c. Depending on the polarisation, it reflects 57% along a, 77% along b and 75% along c, a contrast of 21 points by the unrounded values.", "The absorption of a small sphere of it in water has no strong, clear peak between 0.5 and 5 eV, but rises to 65 μm² per μm³ by 5 eV. The sphere's plasmon needs ε₁ near −3.5 and a small ε₂.", "From 1.76 eV to 2.46 eV, ε₁ is negative for one polarisation and positive for another, and that is the widest of several such stretches. But to count as hyperbolic it has to be larger in size than ε₂ in both, and no such range is 0.05 eV wide. Within that stretch it comes nearest at 1.96 eV, where ε is 5.2 + 28i along a, −29 + 41i along b and −22 + 38i along c."]}, "run_times": {"this_property": ["r²SCAN single point with independent-particle optics (14 atoms, 288 k-points, 144-point k-mesh for the optics, 166 bands, k·p interpolation between the k-points): 3.4 min on 4 vCPUs (AMD EPYC)."]}}